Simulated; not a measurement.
{"formula": "Sc3RhIr2", "space_group": "P4/mmm", "property": "relaxed structure and formation energy", "method": {"name": "r²SCAN", "program": "our DFT code", "known_error": "On alloys and other crystals with few anions or none in our tests, it missed measured formation enthalpies by 0.05 eV per atom and volumes by 1.5% on average. Its competing phases and elements may have used any of our builds. Put on one zero, their energies agreed within 0.13 meV per atom in nine of ten, but about one magnetic run in fifty ended in another state."}, "notes": ["A learned potential took the relaxation's first steps, and DFT finished it. No distortion of lower symmetry was looked for, except any that an order of spins or orbitals brings, so the crystal may be unstable against one.", "The values with spin–orbit coupling rest on a further run, with no atom moved. All the others leave it out. In our tests on six compounds, our DFT code and VASP differed by 0.01 eV per atom on average in the coupling's effect on the formation energy.", "The hull is built from a list of measured and predicted phases of these elements, in the same method. Most of those were relaxed by a learned potential and then loosely by DFT, which in a few left the potential's cell as it was.", "In our tests the cohesive energies of 22 transition metals missed by 0.4 eV per atom on average, and a compound carries its elements' errors in proportion.", "The states at the Fermi level are averaged over about 0.1 eV.", "A label such as Sc1 counts that element's sites, in the structure's order.", "The formation energy is relative to hcp Sc (ferromagnetic in r²SCAN, unlike the real metal; the moments lower that metal by about 40 meV per Sc atom), fcc Rh and fcc Ir."], "caution": "Some of these results are doubtful; see the notes after them.", "structure": {"cell": {"a": 3.21, "c": 9.637}, "sites": [["Sc", "1a", 0, 0, 0], ["Sc", "2g", 0, 0, 0.3342], ["Rh", "1d", 0.5, 0.5, 0.5], ["Ir", "2h", 0.5, 0.5, 0.1679]], "relaxed_in": "r²SCAN", "before_relaxation": {"source": "a calculated one from the Alexandria database", "space_group": "P4/mmm", "cell": {"a": 3.219, "c": 9.744}, "sites": [["Sc", "1a", 0, 0, 0], ["Sc", "2g", 0, 0, 0.3338], ["Rh", "1d", 0.5, 0.5, 0.5], ["Ir", "2h", 0.5, 0.5, 0.1678]]}}, "values": {"formation_energy_eV_per_atom": -1.109, "energy_above_hull_meV_per_atom": 7, "cohesive_energy_eV_per_atom": 6.4, "band_gap_eV": 0.0, "states_at_fermi_level_per_eV_per_atom": 0.22, "unenhanced_sommerfeld_coefficient_mJ_per_K2_per_mol_of_atoms": 0.53, "density_g_per_cm3": 10.4, "volume_Å3_per_atom": 16.55, "magnetic_order": "none", "formation_energy_with_spin_orbit_eV_per_atom": -1.094, "band_gap_with_spin_orbit_eV": 0.0, "states_at_fermi_level_with_spin_orbit_per_eV_per_atom": 0.21, "dimensions_of_bonding": 3, "is_polar": false, "nearest_neighbours_Å": {"Sc–Ir": 2.78, "Sc–Rh": 2.78}, "neighbours": {"Sc1": "8 Ir at 2.79 Å and 6 Sc (4 at 3.21 and 2 at 3.22 Å)", "Sc2": "4 Rh at 2.78 Å, 4 Ir at 2.78 Å and 6 Sc (1 at 3.20, 4 at 3.21 and 1 at 3.22 Å)", "Rh": "8 Sc at 2.78 Å, 2 Ir at 3.20 Å and 4 Rh at 3.21 Å", "Ir": "8 Sc (4 at 2.78 and 4 at 2.79 Å), 1 Rh at 3.20 Å and 5 Ir (4 at 3.21 and 1 at 3.24 Å)"}, "lowest_mixture_of_other_formulas": [{"formula": "Sc2RhIr", "space_group": "Fm-3m", "share_of_atoms": 0.667, "formation_energy_eV_per_atom": -1.112, "structure_is_from": "the Materials Project"}, {"formula": "ScIr", "space_group": "Pm-3m", "share_of_atoms": 0.333, "formation_energy_eV_per_atom": -1.122, "structure_is_from": "the Materials Project"}], "energy_above_that_mixture_meV_per_atom": 7}, "notes_on_the_results": {"notes": ["Another structure of this formula, one from Alexandria in space group P-3m1, lies 5 meV per atom below the crystal. That structure has a formation energy of −1.114 eV per atom and 16.6 Å³ per atom, and is listed with 12 atoms in its primitive cell. On its own mesh of k-points, that structure's gap is zero in r²SCAN.", "No lower state came from starting with parallel or opposed spins.", "It has no gap, as the valence and conduction bands overlap, by at least 0.64 eV.", "With spin–orbit coupling it has no gap, as the valence and conduction bands overlap by at least 0.59 eV. Without it there is none, as they overlap by at least 0.64 eV. The two overlaps come from different k-points, so a change in them needn't all be the coupling's."]}, "run_times": {"relaxation_and_ground_state": ["The learned potential PET-MAD, first guess at the structure, which DFT may not use (6 atoms): 18 s on 4 vCPUs (Intel Xeon).", "Our DFT code, r²SCAN single point, 12 runs: from 7 s (6 atoms, 324 k-points, light settings) to 28 s (12 atoms, 200 k-points, spin-polarised, light settings) on 4 vCPUs, summing to 2.8 min.", "Our DFT code, r²SCAN relaxation (6 atoms, 384 k-points, 4 steps): 12 s on 4 vCPUs (AMD EPYC).", "Our DFT code, r²SCAN relaxation (6 atoms, 864 k-points, 4 steps): 7 s on 16 vCPUs (AMD EPYC).", "Our DFT code, r²SCAN single point with band energies, 3 runs (6 atoms, 432 k-points): from 7 s (bands at 14 k-points) to 16 s (bands at 211 k-points) on 4 vCPUs (Intel Xeon), summing to 31 s.", "Our DFT code, r²SCAN single point with band energies (6 atoms, 432 k-points, bands at 645 k-points): 12 s on 16 vCPUs (AMD EPYC).", "Our DFT code, r²SCAN single point with density of states (6 atoms, 243 k-points, 1,944-point k-mesh for the density of states): 8 s on 4 vCPUs (AMD EPYC).", "Our DFT code, r²SCAN+SOC single point with density of states (6 atoms, 243 k-points, 1,944-point k-mesh for the density of states): 33 s on 16 vCPUs (AMD EPYC).", "Our DFT code, r²SCAN+SOC single point with band energies (6 atoms, 243 k-points, bands at 13 k-points): 14 s on 4 vCPUs (Intel Xeon).", "Together these used 31 vCPU-minutes."]}}